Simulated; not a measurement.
{"formula": "Cr0.5Mn0.5Si", "space_group": "P2_13", "property": "random alloy", "of": {"alloy": "Cr1-xMnxSi", "x": 0.5}, "method": {"name": "r²SCAN on a special quasirandom cell of 64 atoms, at 0 K and without the entropy of mixing", "program": "The DFT code, and icet 4.0 for the arrangement", "known_error": "We have no test on such alloys, and in our tests on eight alloys of two metals, the mixing energy missed the measured or fitted one by 17 meV per atom on average, and by 48 in Cu–Au."}, "notes": ["In our tests on metals, r²SCAN made strong magnets' moments 14% too large on average, and gave moments to many that have no magnetic order, which can also shift a mixing energy.", "r²SCAN puts the magnetic metals Cr, Fe and Co too low in energy beside many of their compounds, so one that has been made can seem unstable, most of all where that element is among its competing phases. In our tests, the formation energies of CoSb, Co₂P, Zr₂Co, HfCo₂, FeGe, FeSi and Cr₃Si lay about 0.1 to 0.2 eV per atom above measured ones, but those of Pt's alloys with Cr or Fe (CrPt₃, FePt, FePt₃ and Fe₃Pt) lay about as far below."], "structure": {"cell": {"a": 4.574}, "sites": [[{"Cr": 0.5, "Mn": 0.5}, "4a", 0.1122, 0.1122, 0.1122], ["Si", "4a", 0.405, 0.405, 0.405]], "relaxed_in": "r²SCAN", "starting_structure": "one between the relaxed CrSi and MnSi, both begun in the structure of CrSi, which is a measured one from the Crystallography Open Database"}, "values": {"mixing_energy_meV_per_atom": -3.2, "interaction_parameter_eV_per_shared_site": -0.026, "formation_energy_eV_per_atom": -0.253, "net_spin_moment_μB_per_atom": 0.74, "mean_sizes_of_spin_moments_in_atomic_spheres_μB": {"Cr": 1.38, "Mn": 1.96, "Si": 0.08}, "density_g_per_cm3": 5.66, "volume_Å3_per_atom": 11.96, "volume_above_vegards_law_percent": -0.9}, "ground_state": {"method": "r²SCAN", "program": "dft", "energy_above_hull_meV_per_atom": 50}, "notes_on_the_results": {"notes": ["Among measured and predicted phases the hull is of CrSi2 (I4/mmm), Mn5Si3 (P6_3/mcm) and Cr5Si3 (P6_3/mcm), and lies 53 meV per atom below the end members in this structure, from which the mixing energy is taken.", "The mixing energy takes the end members on the cell's own k-points, and would be −3.3 meV per atom with them on their usual meshes. In our tests on small cells of metals, the k-points left errors of up to 4 meV per atom in the mixing energy.", "The cell's spins were started in the ferromagnetic order that was found for MnSi, but any on Cr as they lie in CrSi. No other start was tried, so a lower state may exist, and a real alloy's spins may be disordered. The mixing energy is taken from each end member's own lowest state, which for CrSi is ferrimagnetic.", "Of its spins, 1 of the 16 on Cr ended against the net moment, and 3 of the 16 on Cr had turned over.", "The structure is the supercell's average, in CrSi's symmetry, and the atoms lie up to 0.07 Å from its sites. A learned potential took the relaxation's first steps, and DFT finished it.", "The formation energy is relative to antiferromagnetic bcc Cr, antiferromagnetic δ-Mn (lower in r²SCAN than its usual form) and diamond Si.", "Another structure of this formula, one from the Materials Project in space group P2_1, lies 8 meV per atom below the crystal. That structure has a formation energy of −0.261 eV per atom and 11.9 Å³ per atom, and is listed with 8 atoms in its primitive cell. On its own mesh of k-points, that structure's gap is zero in r²SCAN.", "The CrSi₂ on the hull lies 21 meV per atom below a measured form, which is in space group P6_422 (COD 1532201).", "The Cr₅Si₃ on the hull lies 29 meV per atom below a measured form, which is in space group I4/mcm (COD 1527284)."]}, "run_times": {"this_property": ["r²SCAN single point, 20 runs: from 6 s (8 atoms, 5×5×5 k-mesh, spin-polarised) to 39 s (16 atoms, 216 k-points, spin-polarised, light settings) on 4 vCPUs, summing to 7.3 min.", "r²SCAN single point, 2 runs (spin-polarised): 19 s (16 atoms, 448 k-points) and 21 s (8 atoms, 1,024 k-points) on 16 vCPUs (Intel Xeon).", "r²SCAN single point, 2 runs (16 atoms, 512 k-points, spin-polarised): 4 s each on one H100 GPU.", "r²SCAN relaxation, 4 runs (spin-polarised): from 21 s to 83 s (both of those: 8 atoms, 432 k-points, 6 steps) on 4 vCPUs, summing to 3.6 min.", "r²SCAN relaxation (16 atoms, 196 k-points, spin-polarised, 7 steps): 5 s on one H100 GPU.", "r²SCAN relaxation, 3 runs (spin-polarised): from 34 s (8 atoms, 432 k-points, 7 steps) to 1.8 min (16 atoms, 196 k-points, 7 steps) on 16 vCPUs, summing to 3.0 min.", "r²SCAN single point with band energies (8 atoms, 1,024 k-points, bands at 342 k-points, spin-polarised): 56 s on 4 vCPUs (AMD EPYC 9R45).", "The learned potential PET-OMat, first guess at the structure, which DFT may not use (8 atoms): 8 s on 4 vCPUs (AMD EPYC).", "r²SCAN single point, 5 runs (8 atoms): from 6 s (5×5×5 k-mesh, spin-polarised) to 15 s (1,024 k-points, spin-polarised) on 4 vCPUs (AMD EPYC), summing to 44 s.", "r²SCAN single point, 15 runs (spin-polarised): from 8 s (8 atoms, 432 k-points, light settings) to 6.1 min (64 atoms, 150 k-points) on 16 vCPUs (AMD EPYC), summing to 10 min.", "r²SCAN relaxation, 4 runs (spin-polarised): from 9 s (8 atoms, 432 k-points, 6 steps) to 7.2 min (64 atoms, 4×4×4 k-mesh, 5 steps) on 16 vCPUs, summing to 9.0 min.", "r²SCAN single point with band energies (8 atoms, 1,024 k-points, bands at 121 k-points, spin-polarised): 12 s on 16 vCPUs (AMD EPYC).", "The learned potential PET-OMat, relaxations of the shaken end members, with the choice of their supercell (64 atoms): 18 s on 4 vCPUs (AMD EPYC).", "icet and the learned potential PET-OMat, search for a special quasirandom structure, and its relaxation to start DFT from (64 atoms): 26 s on 4 vCPUs (AMD EPYC).", "Together these used 7.0 vCPU-hours and 13 s of an H100.", "Its runs, timed or not, include those on its pure end members."]}}